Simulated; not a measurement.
{"formula": "CaZnOS", "space_group": "P6_3mc", "property": "large polarons", "method": {"name": "r²SCAN, by Fröhlich's model and Feynman's solution of it, from the band masses, the Born charges and the vibrations at Γ", "program": "dft", "known_error": "In our tests on six simple semiconductors and halides, the electrons' coupling lay within 20% of the value that follows from measurements in five (listed by Devreese, arXiv:cond-mat/0004497) and was half of it in CuCl (whose measured phonon we took from memory), and holes, edges of d or f bands and compounds of Pb, Bi or Po weren't tested."}, "notes": ["Masses are in electron masses, at the polar phonons' energy from each band edge, and α is the Fröhlich coupling. The model leaves out short-range forces, which can trap a carrier whatever its α.", "The remaining notes are on the crystal's structure and ground state.", "The gap in r²SCAN is typically 20 to 30% too narrow, by our tests."], "values": {"electron_frohlich_coupling": 1.14, "electron_polaron_binding_meV": 59, "electron_polaron_mass_m_e": 0.35, "hole_frohlich_coupling": 2.04, "hole_polaron_binding_meV": 106, "hole_polaron_mass_m_e": 1.6, "mean_longitudinal_polar_phonon_meV": 51}, "structure": {"cell": {"a": 3.75, "c": 11.333}, "sites": [["Ca", "2b", "1/3", "2/3", 0], ["Zn", "2a", 0, 0, 0.229], ["O", "2a", 0, 0, 0.0616], ["S", "2b", "1/3", "2/3", 0.3107]], "relaxed_in": "r²SCAN", "starting_structure": "a calculated one from the Materials Project"}, "ground_state": {"method": "r²SCAN", "program": "dft", "energy_above_hull_meV_per_atom": 5, "magnetic_order": "none"}, "notes_on_the_results": {"notes": ["ε∞ is 4.44 and ε₀ is 10.3, and 1/ε∞ − 1/ε₀, as a mean over directions, is 0.128. The longitudinal polar modes that screen most lie between 35 and 74 meV.", "Electrons, at Γ: the conductivity mass is 0.28, and α uses ⟨√m⟩² = 0.29. Summed over the polar modes, α is 1.14, and with a mean phonon of 51 meV the length √(ħ/2mω) is 16.2 Å. The polaron is bound by 58.7 meV, and its mass is 0.35.", "Holes, at Γ: the conductivity mass is 1.0, and α uses ⟨√m⟩² = 0.89, over 2 bands. Summed over the polar modes, α is 2.04, and with a mean phonon of 50 meV the length √(ħ/2mω) is 9.2 Å. The polaron is bound by 106 meV, and its mass is 1.6. With the band's anisotropy, the coupling is taken to add to the polaron's mass as α = 2.28 would in a round band. The bands' mixing, which is left out, would make the polaron heavier. By direction and band, the masses run from about 0.23 to 2.6 or more, so one mass stands for them only roughly."]}, "run_times": {"this_property": ["r²SCAN DFPT Γ-point phonons, permittivity and Born charges with their ground state (8 atoms, 72 k-points, 72-point k-mesh for the density and further k-points of its own for the field's response): 42 s on 4 vCPUs (AMD EPYC).", "r²SCAN single point with band energies (8 atoms, 72 k-points, bands at 42 k-points): 9 s on 4 vCPUs (AMD EPYC).", "Together these used 3.4 vCPU-minutes."]}}